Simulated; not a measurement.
{"formula": "La2MnSi2", "space_group": "C2/m", "property": "orbital make-up of the electronic states", "method": {"name": "r²SCAN, with Löwdin's projections of the states", "program": "our DFT code", "known_error": "In our tests on 61 crystals, our DFT code and VASP agreed within 0.05 eV on a centre and 1 point on a share nine times in ten, but another choice of orbitals often changes a share by 10 to 60% of itself, and typically moves a centre by 0.1 eV, or by 0.3 for an early metal's d and 0.7 for a metal's p."}, "notes": ["Our DFT code projects the states on free atoms' orbitals, made orthogonal by Löwdin's method, and our own script averages over energy, so counts and shares are approximate.", "A shell's centre is the mean energy of the middle 80% of its filled states, over all its element's atoms, and its marks are the means around their 10% and 90% points. Its count includes its share of the bonds, so a formally empty shell has one too.", "Energies are from the Fermi level, and states are counted down to −12 eV, or −17 for La 5d and Si 3p. A shell may have gaps between its marks, so its centre is a mean and needn't be a level. Weight in a distant band can pull a mark far out, and the centre too.", "Densities of states are of both spins, and are converged to about 5%, except beside narrow peaks and in dips. Those at the Fermi level are averaged over about 0.1 eV, so beside a steep edge they take in its tail.", "The rest of the states lies in shells that aren't named, such as most elements' outer s, or in no orbital, as between the atoms. Most metals' empty p shells aren't projected on, so their neighbours' counts and shares take in part of that weight.", "The d shell of La is wide enough to take in part of the neighbours' states, so its weight in the filled states and at the Fermi level can be too high.", "The f shell of La is empty in the free atom, so its count is mixed in from other states, and its weight in the filled states and at the Fermi level depends much on the projection.", "The remaining notes are on the crystal's structure and ground state.", "r²SCAN can give a metal moments that are too large, or that the real one lacks, and can choose the wrong order."], "caution": "Some of these results are doubtful; see the notes after them.", "structure": {"cell": {"a": 11.655, "b": 4.395, "c": 10.523, "beta": 117.61}, "sites": [["La", "4i", 0.0015, 0, 0.1712], ["La", "4i", 0.1874, 0, 0.6006], ["Mn", "4i", 0.2786, 0, 0.1328], ["Si", "4i", 0.3438, 0, 0.9291], ["Si", "4i", 0.5025, 0, 0.385]], "relaxed_in": "r²SCAN", "starting_structure": "a calculated one from the Alexandria database"}, "values": {"filled_shells": {"La 5d": {"electrons_per_atom": 2.2, "centre_eV": -1.99, "lower_mark_eV": -6.4, "upper_mark_eV": -0.3}, "La 4f": {"electrons_per_atom": 0.2, "centre_eV": -1.48, "lower_mark_eV": -4.5, "upper_mark_eV": -0.3}, "Mn 3d": {"electrons_per_atom": 5.5, "centre_eV": -3.13, "lower_mark_eV": -4.0, "upper_mark_eV": -1.2}, "Si 3p": {"electrons_per_atom": 3.1, "centre_eV": -2.22, "lower_mark_eV": -4.6, "upper_mark_eV": -0.8}}, "states_at_the_fermi_level_per_eV_per_atom": 0.097, "mean_states_per_eV_per_atom_in_ranges_from_the_fermi_level": {"−1.5 to 0 eV": 0.7, "−0.3 to 0 eV": 0.56, "0 to 0.3 eV": 0.14, "0 to 1.5 eV": 0.78}, "shares_at_the_fermi_level_percent": {"La 5d": 47, "Si 3p": 21, "Mn 3d": 19, "La 4f": 5, "the rest": 9}, "states_at_the_fermi_level_per_eV_per_atom_of_its_element": {"La 5d": 0.11, "La 4f": 0.012, "Mn 3d": 0.091, "Si 3p": 0.05}}, "ground_state": {"method": "r²SCAN", "program": "our DFT code", "energy_above_hull_meV_per_atom": 9, "magnetic_order": "antiferromagnetic"}, "notes_on_the_results": {"notes": ["Averaged over about 0.1 eV, the curve that gives the ranges' means has 0.178 at its own Fermi level, so the figures at the Fermi level depend much on how the states are smeared and sampled.", "Within 1.5 eV of the Fermi level the density of states, per eV and atom and averaged over about 0.1 eV, is highest (1.30) at +1.30 eV. Within 1.5 eV of the Fermi level it is lowest (0.083) at +0.10 eV."]}, "run_times": {"this_property": ["Our DFT code, r²SCAN single point with density of states (10 atoms, 9×9×9 k-mesh, 16×16×16 k-mesh for the density of states, spin-polarised): 11 min on 16 vCPUs (Intel Xeon)."]}}